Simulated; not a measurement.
{"title": "On fluorinated β-Ga₂O₃(010), with 11.6 F per nm², NbCl₅ hands one Cl to one Ga atom, and leaves with one of the surface's halogen atoms", "sort": "barrier of a ligand exchange", "process": "A model of a step in thermal atomic layer etching. Materials and reagents are varied systematically, so this pair needn't be a known or workable etch.", "equation": "F* + NbCl₅ → Cl* + NbFCl₄", "notation": "A star marks what is bound to the surface. Each gas is the one written molecule, though some would condense or form dimers, as those of Al and Ga do strongly.", "surface": "fluorinated β-Ga₂O₃(010), with 11.6 F per nm². The reacting atom is one of the top Ga atoms, chosen for its bonds to F. It starts with 3 F and 2 O as neighbours, of which no F is terminal. Only paths that hand the ligand to that atom were searched.", "series": [{"series": "On fluorides and fluorinated surfaces, NbCl₅ hands one Cl to a metal atom, and leaves with one of the surface's halogen atoms", "what_changes": "the surface", "here": "fluorinated β-Ga₂O₃(010), with 11.6 F per nm²"}, {"series": "On fluorinated β-Ga₂O₃(010), with 11.6 F per nm², a reagent hands one Cl to one Ga atom, and leaves with one of the surface's halogen atoms", "what_changes": "the reagent", "here": "NbCl₅"}], "method": {"slab": "The slab was cut from the bulk crystal, with 6 planes, of which the lowest 2 are held. Some of the top layer's O were each exchanged for two F, at places that were sought with the learned potential PET-MAD and ranked in r²SCAN+rVV10. Its back has the same ending, which is held too. For this record DFT relaxed all but the 48 held atoms of the slab's 136 (Ga₄₈O₅₆F₃₂), in a periodic cell of 11.59 by 12.21 Å at 104° (1.37 nm²) that is 27.5 Å high.", "dft": "Plane-wave PAW DFT, with a cutoff of 570 eV (around which the plane waves fade out), the Γ point alone, Gaussian smearing of 0.02 eV and a dipole correction. Each gas is one molecule in a box, at the same cutoff. Structures were converged on r²SCAN+rVV10's own forces, to 0.03 eV/Å unless a doubt says otherwise, by our optimiser, in which a learned potential only chooses the next point. Each energy is then a single point with a search for lower electronic states, magnetic ones included. The values in HSE06-D3(BJ), rev-vdW-DF2, RPBE and ωB97M-V are such single points on r²SCAN+rVV10's structures, and not those methods' own minima or saddles. RPBE has no dispersion term, so can put a state that dispersion binds, as it does a large adsorbed molecule, far too high.", "search": "Paths were searched with the potential PET-MAD (PET-MAD-S 1.6, learned from r²SCAN without spin), with D3(BJ) added. From 80 choices of reacting atoms it relaxed 244 poses with the bonds half made, tried to climb from 37 of them to saddles, and drove the bonds from 20 other starts, and found 26 paths, repeats included. The choices were of these sorts: Nb goes to a terminal F that isn't bonded to that Ga atom; Nb goes to a bridging F of the same Ga atom; Nb goes to a bridging F that isn't bonded to that Ga atom. 6 of the lowest paths were then tried in DFT. The record gives one that runs downhill from the gas if there is one, and otherwise the lowest, preferring those without side reactions. Each saddle has a negative curvature in DFT, and was followed down on both sides. A lower path, or another reaction altogether, may exist. Any barrier between the gas and the path's start wasn't searched for in DFT. Where a path's products lie above its saddle, it was ranked mostly by their energy in the potential. The potential also searched for deeper bound states, from about 30 starts in which the ligand had already passed.", "zero_point_terms": "They are harmonic, from the vibrations of 17 atoms at and around the reacting bonds, with all the others held.", "warnings": "The optimiser's points go through the program's interface for dynamics, which can warn of a trajectory's energy whenever the search jumps to an unrelated structure. A real change of electronic state at a given structure shows against its single point, and is then listed as a doubt."}, "known_errors": ["This sort missed our check against the temperatures at which chlorosilanes begin to exchange Cl for F on fluoride powders, which tests only an order. Over 14 cases, the path's highest point over the free reagent in r²SCAN+rVV10 put 16 of 22 like pairs (73%) in the measured order, where the mark was 75% and chance gives 50%. No other reagent or sort of surface was tested. Si(CH₃)₄, which doesn't react, lay above SiCl₄ on 5 of the 5 fluorides that have both values, where the mark was 5 of 6. No single step's measured barrier was found.", "A search with twice the effort and another seed led DFT to a highest saddle or a product over 0.1 eV lower in 8 of 28 repeated cases (by up to 1.19 eV), and to another sort of outcome in 3. On bare oxides alone, it found a lower one in 4 of 7. A finer k-mesh changed 14 cases' energies by 0.003 eV on average (0.4% of their mean size), and by at most 0.01.", "Molecules and crystals passed our check of the changes between like cases, against measured or tabulated enthalpies, which include the vibrations that these energies lack. r²SCAN+rVV10's mean errors, with their shares of the enthalpies' mean size, were 0.17 eV (5%) for 19 sublimations of halides, 0.10 eV (9%) for 13 gaseous dimers and adducts, 0.31 eV (33%) for 9 gas reactions that each exchange two to four F for Cl (half of it from InF₃ alone) and 0.33 eV (35%) for 4 reactions that form gaseous acetylacetonates. In the first two groups its values mostly lie above the enthalpies. On r²SCAN+rVV10's structures the four shares were 4, 8, 50 and 52% in HSE06-D3(BJ); 11, 10, 39 and 46% in rev-vdW-DF2; 43, 42, 41 and 53% in RPBE; 4, 5, 35 and 24% in ωB97M-V.", "Energies are electronic ones, extrapolated to no smearing, with no zero-point, thermal or entropy terms and no spin–orbit coupling. They hold for this slab and coverage, and the slab's size wasn't varied for this case."], "reacting_bonds": {"site_and_mechanism": "Nb goes to a terminal F that isn't bonded to that Ga atom", "bonds_to_form": ["Cl139–Ga125", "Nb137–F134"], "bonds_to_break": ["Nb137–Cl139"], "bonds_free_to_break_or_stay": ["F134–Ga118"]}, "outcome": "One saddle was found on the path. This path's largest rise is from the path's start to the products apart. Off this path, a larger rise is the leaving molecule's desorption (with any later settling of the surface), after the exchange, from the most strongly bound state that a separate search found.", "values": [{"quantity": "barrier", "definition": "The energy of the saddle less that of the path's start.", "eV": {"r²SCAN+rVV10": 0.49, "HSE06-D3(BJ)": 0.53, "rev-vdW-DF2": 0.5, "RPBE": 0.57, "ωB97M-V": 0.47}, "agreement": "The slab's 4 methods with dispersion span 0.06 eV, or 12% of r²SCAN+rVV10's value.", "zero_point_term_to_add_eV": {"r²SCAN+rVV10": 0.0}}, {"quantity": "saddle's energy from the gas", "definition": "The energy of the saddle less that of the reactants apart. It's negative where the saddle lies below the gas's level.", "eV": {"r²SCAN+rVV10": -1.51, "HSE06-D3(BJ)": -1.44, "rev-vdW-DF2": -1.11, "RPBE": 0.36, "ωB97M-V": -1.55}, "agreement": "The slab's 4 methods with dispersion agree on the sign, and span 0.44 eV, or 29% of r²SCAN+rVV10's value. RPBE, without dispersion, has the opposite sign to r²SCAN+rVV10.", "zero_point_term_to_add_eV": {"r²SCAN+rVV10": 0.03}}, {"quantity": "reverse barrier", "definition": "The energy of the saddle less that of the path's end.", "eV": {"r²SCAN+rVV10": 0.07, "HSE06-D3(BJ)": 0.09, "rev-vdW-DF2": 0.06, "RPBE": -0.01, "ωB97M-V": 0.1}, "agreement": "The slab's 4 methods with dispersion span 0.04 eV.", "zero_point_term_to_add_eV": {"r²SCAN+rVV10": 0.0}}, {"quantity": "largest rise", "definition": "Each method's own largest rise from one state to a later one, between the reactants and the products, among the path's states that it calculated. In r²SCAN+rVV10 it's from the path's start to the products apart.", "eV": {"r²SCAN+rVV10": 1.44, "HSE06-D3(BJ)": 1.39, "rev-vdW-DF2": 1.06, "RPBE": 0.58, "ωB97M-V": 1.36}, "agreement": "The slab's 4 methods with dispersion span 0.38 eV, or 26% of r²SCAN+rVV10's value.", "zero_point_term_to_add_eV": {"r²SCAN+rVV10": -0.03}}, {"quantity": "adsorption energy", "definition": "The energy of the path's start less that of the reactants apart. It's negative where the gas binds. That state is a chemically bound adduct, with Nb137–F134 formed. Only places near the reacting sites were searched.", "eV": {"r²SCAN+rVV10": -2.01, "HSE06-D3(BJ)": -1.97, "rev-vdW-DF2": -1.61, "RPBE": -0.22, "ωB97M-V": -2.01}, "agreement": "The slab's 4 methods with dispersion agree on the sign, and span 0.40 eV, or 20% of r²SCAN+rVV10's value. RPBE, without dispersion, has the same sign as r²SCAN+rVV10.", "zero_point_term_to_add_eV": {"r²SCAN+rVV10": 0.03}}, {"quantity": "reaction energy", "definition": "The energy of the products apart less that of the reactants apart. It's negative where the step releases energy. The surface after was relaxed from this path's end, and may not be in its lowest form.", "eV": {"r²SCAN+rVV10": -0.57, "HSE06-D3(BJ)": -0.58, "rev-vdW-DF2": -0.55, "RPBE": -0.47, "ωB97M-V": -0.65}, "agreement": "The slab's 4 methods with dispersion agree on the sign, and span 0.10 eV, or 18% of r²SCAN+rVV10's value. RPBE, without dispersion, has the same sign as r²SCAN+rVV10.", "zero_point_term_to_add_eV": {"r²SCAN+rVV10": 0.0}}, {"quantity": "reaction energy before anything leaves", "definition": "The energy of the path's end less that of the reactants apart.", "eV": {"r²SCAN+rVV10": -1.59, "HSE06-D3(BJ)": -1.53, "rev-vdW-DF2": -1.17, "RPBE": 0.37, "ωB97M-V": -1.65}, "agreement": "The slab's 4 methods with dispersion agree on the sign, and span 0.48 eV, or 30% of r²SCAN+rVV10's value. RPBE, without dispersion, has the opposite sign to r²SCAN+rVV10.", "zero_point_term_to_add_eV": {"r²SCAN+rVV10": 0.03}}, {"quantity": "desorption energy of what leaves", "definition": "The energy of the products apart less that of the path's end. It includes the surface's relaxation afterwards, and no barrier to it was searched for.", "eV": {"r²SCAN+rVV10": 1.02, "HSE06-D3(BJ)": 0.95, "rev-vdW-DF2": 0.62, "RPBE": -0.83, "ωB97M-V": 1.0}, "agreement": "The slab's 4 methods with dispersion agree on the sign, and span 0.40 eV, or 39% of r²SCAN+rVV10's value. RPBE, without dispersion, has the opposite sign to r²SCAN+rVV10.", "zero_point_term_to_add_eV": {"r²SCAN+rVV10": -0.03}}, {"quantity": "reaction energy once the surface has settled", "definition": "The same equation's energy, with the surface after in the lowest form that a separate search found for the ligand on that atom. It was relaxed by DFT, at a cutoff of 570 eV throughout, and no path to it was calculated. This record's doubts don't cover that form.", "eV": {"r²SCAN+rVV10": -0.63, "rev-vdW-DF2": -0.6, "RPBE": -0.48, "HSE06-D3(BJ)": -0.67, "ωB97M-V": -0.67}, "agreement": "The slab's 4 methods with dispersion agree on the sign, and span 0.07 eV, or 11% of r²SCAN+rVV10's value. RPBE, without dispersion, has the same sign as r²SCAN+rVV10."}, {"quantity": "energy of the deepest bound state that a separate search found", "definition": "From the reactants apart. The potential proposed it, and DFT relaxed it. The way into it wasn't calculated. In it the exchange is done, and the molecule that is to leave is still adsorbed. It has the bonds Ga117–F133 2.00, Ga117–Cl142 2.41, Ga118–Cl139 2.15, F133–Nb137 2.02, F134–Nb137 2.03, Nb137–Cl138 2.26, Nb137–Cl140 2.26, Nb137–Cl141 2.25 and Nb137–Cl142 2.52 Å.", "eV": {"r²SCAN+rVV10": -2.68, "HSE06-D3(BJ)": -2.62, "rev-vdW-DF2": -2.21, "RPBE": -0.77, "ωB97M-V": -2.74}, "agreement": "The slab's 4 methods with dispersion agree on the sign, and span 0.53 eV, or 20% of r²SCAN+rVV10's value. RPBE, without dispersion, has the same sign as r²SCAN+rVV10."}, {"quantity": "rise from that state", "definition": "The energy of the leaving gas and the surface after the step, less that state's. It is the leaving molecule's desorption (with any later settling of the surface), after the exchange, from the most strongly bound state that a separate search found. It matters only if the molecule reaches that state. The other values count from the path's own states.", "eV": {"r²SCAN+rVV10": 2.11, "HSE06-D3(BJ)": 2.03, "rev-vdW-DF2": 1.66, "RPBE": 0.31, "ωB97M-V": 2.09}, "agreement": "The slab's 4 methods with dispersion span 0.45 eV, or 21% of r²SCAN+rVV10's value."}], "rate_constants": {"about": "log₁₀ of rates in s⁻¹ over one saddle at one site, by harmonic transition-state theory. Each takes its method's energies, and r²SCAN+rVV10's quantum vibrations of the atoms that the zero-point terms cover, with those under 50 cm⁻¹ raised to that. The spread is that of the methods with dispersion. It isn't the whole error, since tunnelling, other paths, anharmonic motion and the other atoms' entropy are left out. None is given where a barrier is too low for the theory, or from a molecule that the method binds by under 3kT. They haven't been checked against measurements, and aren't rates of growth or etching.", "tables": [{"of": "From the path's start over the saddle. The molecule can desorb instead, so this doesn't rank gases by how readily they react. The products lie above this saddle, so the whole step can be far slower.", "rates": [{"celsius": 150, "log10_per_second": {"r²SCAN+rVV10": 6.4, "HSE06-D3(BJ)": 5.9, "rev-vdW-DF2": 6.3, "RPBE": 5.4, "ωB97M-V": 6.7}, "spread_in_decades": 0.8}, {"celsius": 250, "log10_per_second": {"r²SCAN+rVV10": 7.5, "HSE06-D3(BJ)": 7.1, "rev-vdW-DF2": 7.5, "RPBE": 6.7, "ωB97M-V": 7.7}, "spread_in_decades": 0.6}, {"celsius": 350, "log10_per_second": {"r²SCAN+rVV10": 8.2, "HSE06-D3(BJ)": 8.0, "rev-vdW-DF2": 8.2, "RPBE": 7.6, "ωB97M-V": 8.5}, "spread_in_decades": 0.5}]}, {"of": "Backwards from the path's end over the saddle. The molecule can desorb instead, so this doesn't rank gases by how readily they react.", "rates": [{"celsius": 150, "log10_per_second": {"r²SCAN+rVV10": 11.3, "HSE06-D3(BJ)": 11.1, "rev-vdW-DF2": 11.5, "RPBE": null, "ωB97M-V": 10.9}, "spread_in_decades": 0.6}, {"celsius": 250, "log10_per_second": {"r²SCAN+rVV10": 11.5, "HSE06-D3(BJ)": 11.3, "rev-vdW-DF2": 11.6, "RPBE": null, "ωB97M-V": 11.2}, "spread_in_decades": 0.4}, {"celsius": 350, "log10_per_second": {"r²SCAN+rVV10": 11.6, "HSE06-D3(BJ)": 11.4, "rev-vdW-DF2": 11.7, "RPBE": null, "ωB97M-V": 11.3}, "spread_in_decades": 0.4}]}]}, "notes": ["Once the gas had left, the ligand moved to another atom, from Ga125 to Ga118.", "The potential also found a route to the products apart with no saddle, whose top it puts at -0.5 eV, so the gas may be able to leave without crossing this one.", "The bond Nb137–F134 is already made at the path's start, so the reagent is chemically bound there, and any barrier to that bond's forming is unknown."], "states": {"about": "All of these are r²SCAN+rVV10's, unless a key names another method. An atom's number is its place in the cell, and a bonded neighbour is any atom within about 1.3 times the sum of the covalent radii, which at a saddle can be a mere contact. Energies count from the surface before the step, with any arriving gas far away. An imaginary wavenumber is from DFT's curvature along a direction that the optimiser's model gave, so its size is a lower limit. A slab's gap and edges are those of the whole thin slab at its k-points, surface states and underside included, so they aren't the material's own. Where a molecule has no bound empty level, its LUMO is a state of its box. The dipole is the whole cell's, and is positive where its positive end is on top.", "in_order": [{"state": "the surface before the step", "is": "a minimum", "lengths_Å": {"F134–Ga118": 1.74}, "bonded_neighbours_Å": {"Ga118": "F134 1.74, F122 1.99, O90 1.87, O116 1.87, O106 2.05", "Ga125": "O102 1.85, O116 1.87, F109 1.93, F131 1.94, F129 1.98", "F134": "Ga118 1.74"}, "bader_charges_e": {"Ga118": 2.07, "Ga125": 2.11, "F134": -0.72}, "gap_eV": {"r²SCAN+rVV10": 3.34, "HSE06-D3(BJ)": 4.58}, "band_edges_from_the_vacuum_eV": {"r²SCAN+rVV10": {"highest_filled": -8.92, "lowest_empty": -5.59}, "HSE06-D3(BJ)": {"highest_filled": -9.83, "lowest_empty": -5.24}}, "dipole_e_Å": 0.0}, {"state": "the arriving gas", "is": "a molecule of NbCl₅", "lengths_Å": {"Nb137–Cl139": 2.32}, "bonded_neighbours_Å": {"Nb137": "Cl141 2.27, Cl140 2.27, Cl142 2.27, Cl139 2.32, Cl138 2.32", "Cl139": "Nb137 2.32"}, "bader_charges_e": {"Nb137": 2.41, "Cl139": -0.51}, "homo_lumo_gap_eV": {"r²SCAN+rVV10": 3.18, "HSE06-D3(BJ)": 4.05}}, {"state": "the path's start", "is": "a minimum", "energy_eV": -2.01, "lengths_Å": {"Cl139–Ga125": 2.39, "Nb137–F134": 2.03, "Nb137–Cl139": 2.54, "F134–Ga118": 1.97}, "bonded_neighbours_Å": {"Ga118": "O116 1.85, O90 1.90, O106 1.98, F134 1.97, F122 1.97, Cl140 2.42", "Ga125": "O116 1.89, O102 1.91, F109 1.96, F131 2.00, F129 2.11, Cl139 2.39", "F134": "Ga118 1.97, Nb137 2.03", "Nb137": "F134 2.03, Cl138 2.25, Cl141 2.26, Cl142 2.26, Cl140 2.50, Cl139 2.54", "Cl139": "Ga125 2.39, Nb137 2.54"}, "bader_charges_e": {"Ga118": 2.04, "Ga125": 2.07, "F134": -0.72, "Nb137": 2.53, "Cl139": -0.56, "sum over the atoms from the gas": 0.17}, "gap_eV": {"r²SCAN+rVV10": 2.58, "HSE06-D3(BJ)": 3.69}, "dipole_e_Å": 0.66, "other_bonds_since_the_reactants": "Ga118–Cl140 formed"}, {"state": "the saddle", "is": "a saddle", "energy_eV": -1.51, "lengths_Å": {"Cl139–Ga125": 2.22, "Nb137–F134": 1.98, "Nb137–Cl139": 3.43, "F134–Ga118": 2.0}, "angles_deg": {"Nb137–Cl139–Ga125": 118, "Cl139–Nb137–F134": 60, "Ga118–F134–Nb137": 119}, "imaginary_wavenumber_per_cm": 57, "bonded_neighbours_Å": {"Ga118": "O116 1.84, O90 1.89, O106 1.97, F122 1.99, F134 2.00, Cl140 2.43", "Ga125": "O116 1.91, O102 1.95, F109 2.00, F131 2.03, F129 2.26, Cl139 2.22", "F134": "Nb137 1.98, Ga118 2.00", "Nb137": "F134 1.98, F133 2.63, Cl138 2.24, Cl141 2.24, Cl142 2.26, Cl140 2.47", "Cl139": "Ga125 2.22"}, "bader_charges_e": {"Ga118": 2.03, "Ga125": 2.02, "F134": -0.71, "Nb137": 2.54, "Cl139": -0.59}, "gap_eV": {"r²SCAN+rVV10": 1.79, "HSE06-D3(BJ)": 2.72}, "dipole_e_Å": 0.72, "other_bonds_since_the_reactants": "Ga118–Cl140 and F133–Nb137 formed"}, {"state": "the path's end", "is": "a minimum", "energy_eV": -1.59, "lengths_Å": {"Cl139–Ga125": 2.18, "Nb137–F134": 1.96, "Nb137–Cl139": 3.96, "F134–Ga118": 2.08}, "bonded_neighbours_Å": {"Ga118": "O116 1.84, O90 1.90, O106 1.99, F122 2.01, F134 2.08, Cl140 2.36", "Ga125": "O116 1.91, O102 1.96, F109 2.02, F131 2.03, F129 2.34, Cl139 2.18", "F134": "Nb137 1.96, Ga118 2.08", "Nb137": "F134 1.96, F133 2.21, Cl141 2.25, Cl138 2.26, Cl142 2.28, Cl140 2.54", "Cl139": "Ga125 2.18"}, "bader_charges_e": {"Ga118": 2.02, "Ga125": 2.0, "F134": -0.69, "Nb137": 2.59, "Cl139": -0.58}, "gap_eV": {"r²SCAN+rVV10": 1.6, "HSE06-D3(BJ)": 2.53}, "dipole_e_Å": 0.55, "other_bonds_since_the_reactants": "Ga118–Cl140 and F133–Nb137 formed"}, {"state": "the surface after the step", "is": "a minimum", "lengths_Å": {"Cl139–Ga125": 3.56}, "bonded_neighbours_Å": {"Ga118": "O116 1.87, O90 1.87, O106 2.06, F122 2.01, Cl139 2.14", "Ga125": "O102 1.85, O116 1.87, F109 1.93, F131 1.94, F129 1.97", "Cl139": "Ga118 2.14"}, "bader_charges_e": {"Ga118": 1.94, "Ga125": 2.1, "Cl139": -0.56}, "gap_eV": {"r²SCAN+rVV10": 3.02, "HSE06-D3(BJ)": 4.04}, "band_edges_from_the_vacuum_eV": {"r²SCAN+rVV10": {"highest_filled": -8.52, "lowest_empty": -5.51}, "HSE06-D3(BJ)": {"highest_filled": -9.2, "lowest_empty": -5.16}}, "dipole_e_Å": 0.06, "other_bonds_since_the_reactants": "Ga118–Cl139 formed"}, {"state": "the leaving gas", "is": "a molecule of NbCl₄F", "lengths_Å": {"Nb137–F134": 1.87}, "bonded_neighbours_Å": {"F134": "Nb137 1.87", "Nb137": "F134 1.87, Cl138 2.27, Cl140 2.27, Cl142 2.27, Cl141 2.32"}, "bader_charges_e": {"F134": -0.61, "Nb137": 2.54}, "homo_lumo_gap_eV": {"r²SCAN+rVV10": 3.64, "HSE06-D3(BJ)": 4.54}}]}, "structures": {"about": "Positions in Å of the reacting groups and the atoms that hold them, with the vacuum along +z. The minima and saddles are r²SCAN+rVV10's. The slab is periodic in its plane, so two bonded atoms may be printed a cell apart.", "the path's start": "O90 4.17 4.16 13.42; O102 4.35 0.03 13.74; O106 1.58 3.92 13.50; F109 5.75 2.13 14.82; O116 2.90 2.14 14.82; Ga118 2.99 3.99 14.89; F122 2.80 5.96 14.91; Ga125 4.27 0.99 15.39; F129 5.94 -0.10 16.10; F131 2.78 -0.02 16.26; F133 4.91 7.70 16.47; F134 4.42 4.34 16.20; Nb137 3.95 4.24 18.17; Cl138 3.35 6.37 18.55; Cl139 4.44 1.81 17.63; Cl140 1.77 3.96 16.98; Cl141 3.16 3.39 20.11; Cl142 6.15 4.55 18.59", "the saddle": "O90 4.18 4.16 13.40; O102 4.34 0.07 13.81; O106 1.58 3.95 13.47; F109 5.78 2.14 14.77; O116 2.85 2.19 14.86; Ga118 2.98 4.02 14.86; F122 2.78 6.00 14.83; Ga125 4.26 1.07 15.49; F129 6.04 -0.16 16.16; F131 2.73 0.00 16.29; F133 4.72 7.33 16.37; F134 4.45 4.58 16.10; Nb137 3.97 5.31 17.88; Cl138 2.97 7.20 18.54; Cl139 4.56 1.94 17.50; Cl140 1.87 4.38 16.99; Cl141 3.58 4.21 19.79; Cl142 6.19 5.49 18.25", "the path's end": "O90 4.17 4.16 13.44; O102 4.34 0.07 13.82; O106 1.58 3.95 13.48; F109 5.78 2.13 14.78; O116 2.83 2.18 14.86; Ga118 2.96 4.02 14.91; F122 2.80 6.02 14.82; Ga125 4.23 1.06 15.51; F129 6.08 -0.21 16.19; F131 2.69 -0.02 16.29; F133 4.53 7.36 16.28; F134 4.48 4.64 16.18; Nb137 3.95 5.77 17.70; Cl138 2.62 7.48 18.31; Cl139 4.56 1.86 17.50; Cl140 1.88 4.49 16.95; Cl141 3.71 4.61 19.60; Cl142 6.14 6.10 18.23", "the deeper bound state": "O90 4.20 4.13 13.39; O102 4.30 0.00 13.61; O106 1.60 3.90 13.52; F109 5.67 2.17 14.78; O116 2.86 2.10 14.81; Ga117 8.57 -3.97 14.90; Ga118 3.10 3.95 14.89; F122 2.71 5.90 14.86; Ga125 4.24 0.92 15.22; Ga126 7.31 -0.94 15.34; F129 5.69 0.07 16.10; F131 2.85 0.01 16.27; F133 7.09 -4.23 16.22; F134 7.25 -1.83 17.07; Nb137 7.43 -3.57 18.10; Cl138 5.19 -3.49 18.41; Cl139 3.85 4.06 16.90; Cl140 8.29 -2.28 19.74; Cl141 7.72 -5.54 19.16; Cl142 9.69 -3.86 17.03"}, "run_times": ["search for a molecule's low forms with the learned potential OrbMol-v2, 2 runs (6 atoms): 14 to 24 s each on 8 vCPUs (AMD EPYC, Intel Xeon).", "search for the step's paths with the learned potential PET-MAD and D3(BJ) (142 atoms): 4,094 s on 16 vCPUs (Intel Xeon).", "r²SCAN+rVV10 relaxation, with the learned potential PET-MAD choosing the steps, 10 runs (136 to 142 atoms): 41 to 603 s each on 16 vCPUs (AMD EPYC, Intel Xeon).", "r²SCAN+rVV10 single point, with a search for lower electronic states, 13 runs (136 to 142 atoms): 69 to 363 s each on 16 vCPUs (AMD EPYC, Intel Xeon).", "r²SCAN+rVV10 relaxation of a molecule in the DFT code, with the learned potential PET-MAD choosing the steps, 3 runs (6 atoms): 43 to 128 s each on 8 vCPUs (AMD EPYC, Intel Xeon).", "r²SCAN+rVV10 single point of a molecule in the DFT code, with a search for lower electronic states, 6 runs (6 atoms): 46 to 214 s each on 8 vCPUs (AMD EPYC, Intel Xeon).", "r²SCAN+rVV10 search for saddles and their ends in the DFT code, with the learned potential PET-MAD choosing the steps (142 atoms): 4,878 s on 16 vCPUs (Intel Xeon).", "rev-vdW-DF2 single point of a molecule in the DFT code, with a search for lower electronic states, 4 runs (6 atoms): 18 to 49 s each on 8 vCPUs (AMD EPYC, Intel Xeon).", "RPBE single point of a molecule in the DFT code, with a search for lower electronic states, 4 runs (6 atoms): 19 to 26 s each on 8 vCPUs (AMD EPYC, Intel Xeon).", "HSE06-D3(BJ) single point of a molecule in the DFT code, with a search for lower electronic states, 2 runs (6 atoms): 21 to 22 s each on 8 vCPUs (AMD EPYC).", "ωB97M-V single point of a molecule in the DFT code, with a search for lower electronic states, 2 runs (6 atoms): 48 to 125 s each on 8 vCPUs (AMD EPYC, Intel Xeon).", "rev-vdW-DF2 single point, with a search for lower electronic states, 4 runs (136 to 142 atoms): 44 to 89 s each on 16 vCPUs (AMD EPYC).", "RPBE single point, with a search for lower electronic states, 4 runs (136 to 142 atoms): 32 to 56 s each on 16 vCPUs (AMD EPYC).", "HSE06-D3(BJ) single point, with a search for lower electronic states, 2 runs (136 atoms): 14 to 18 s each on one H200.", "ωB97M-V single point, with a search for lower electronic states, 3 runs (136 to 142 atoms): 35 to 41 s each on one H100.", "rev-vdW-DF2 single points on 4 structures in the DFT code, with a search for lower electronic states (142 atoms): 248 s on 16 vCPUs (AMD EPYC).", "RPBE single points on 4 structures in the DFT code, with a search for lower electronic states (142 atoms): 303 s on 16 vCPUs (Intel Xeon).", "HSE06-D3(BJ) single points on 4 structures in the DFT code, with a search for lower electronic states (142 atoms): 69 s on one H100.", "ωB97M-V single points on 4 structures in the DFT code, with a search for lower electronic states (142 atoms): 132 s on one H100.", "r²SCAN+rVV10 force constants by finite differences in the DFT code, 5 runs (136 to 142 atoms): 810 to 2,411 s each on 16 vCPUs (AMD EPYC, Intel Xeon).", "r²SCAN+rVV10 force constants by finite differences in the DFT code, 2 runs (6 atoms): 137 to 239 s each on 8 vCPUs (AMD EPYC, Intel Xeon).", "search for bound states with the learned potential PET-MAD and D3(BJ) (142 atoms): 241 s on 16 vCPUs (Intel Xeon).", "HSE06-D3(BJ) single point, with a search for lower electronic states, 2 runs (136 to 142 atoms): 16 to 25 s each on one H100.", "ωB97M-V single point, with a search for lower electronic states (136 atoms): 46 s on one H200.", "search for low forms with the learned potential PET-MAD and D3(BJ) (136 atoms): 863 s on 16 vCPUs (Intel Xeon).", "r²SCAN+rVV10 relaxation of a molecule in the DFT code, with the learned potential OrbMol-v2 choosing the steps, 3 runs (6 atoms): 25 to 32 s each on 16 vCPUs (AMD EPYC).", "HSE06-D3(BJ) single point of a molecule in the DFT code, with a search for lower electronic states, 2 runs (6 atoms): 12 to 18 s each on one H200.", "ωB97M-V single point of a molecule in the DFT code, with a search for lower electronic states, 2 runs (6 atoms): 17 to 22 s each on one H200."]}